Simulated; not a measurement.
{"formula": "SrNb2O6", "space_group": "P2_1/c", "property": "point defect", "of": {"defect": "Mn on Nb's site", "site": ["Nb", "4e", 0.0122, 0.5258, 0.144]}, "method": {"name": "HSE06 supercell at one k-point, with the atoms held where r²SCAN left them after a search in PBEsol, and corrected for its size", "program": "VASP 6.6.1, with our DFT code for the band gap and the permittivities, and pydefect 0.10.1 for the correction", "known_error": "Twelve levels of V to Ni in five semiconductors, none an oxide or halide, lay 0.2 eV too near the valence band on average and up to 0.75."}, "notes": ["VASP then ran HSE06 on six of the defect's structures and on the perfect cell, with the atoms held. Those are the states that were stable in r²SCAN or might become so, and the hybrid hasn't tested any other charge. The valence-band top is the perfect cell's highest level, moved by r²SCAN's step from its k-point to the true top, and the gap of 4.5 eV is HSE06's by our DFT code.", "Where Mn has a partly filled d or f shell, its levels are less sure, since its structures and spins are r²SCAN's, and a hybrid too can misplace such a shell.", "Only the nearest neighbours are listed, so longer bonds may be left out.", "In such a compound of Nb, HSE06's gap may be too wide as well as too narrow, and the levels' depths err with it.", "The remaining notes are on the crystal's structure and ground state.", "In a wide-gap oxide of Ti, V, Nb, Ta, Mo or W, the gap in r²SCAN is typically 0 to 15% below the measured edge of absorption, by our tests."], "caution": "Some of these results are doubtful; see the notes after them.", "values": {"host_band_gap_eV": 4.53, "stable_charges": [2, 0, -1, -2, -3], "further_charges_may_be_stable": true, "transition_levels": [{"charges": "+2/0", "above_valence_band_eV": 0.73, "below_conduction_band_eV": 3.8}, {"charges": "0/-1", "above_valence_band_eV": 1.01, "below_conduction_band_eV": 3.52}, {"charges": "-1/-2", "above_valence_band_eV": 2.74, "below_conduction_band_eV": 1.79}, {"charges": "-2/-3", "above_valence_band_eV": 3.5, "below_conduction_band_eV": 1.04}]}, "structure": {"cell": {"a": 7.717, "b": 5.601, "c": 11.046, "beta": 90.32}, "sites": [["Sr", "4e", 0.2499, 0.0352, 0.0391], ["Nb", "4e", 0.0122, 0.5258, 0.144], ["Nb", "4e", 0.4765, 0.0336, 0.3573], ["O", "4e", 0.0336, 0.7187, 0.9743], ["O", "4e", 0.0483, 0.6373, 0.712], ["O", "4e", 0.2486, 0.1408, 0.3711], ["O", "4e", 0.2508, 0.0328, 0.6462], ["O", "4e", 0.4491, 0.6421, 0.7129], ["O", "4e", 0.4668, 0.7195, 0.9743]], "relaxed_in": "r²SCAN", "starting_structure": "a measured one from the Crystallography Open Database"}, "ground_state": {"method": "r²SCAN", "program": "our DFT code", "energy_above_hull_meV_per_atom": 0, "magnetic_order": "none"}, "notes_on_the_results": {"notes": ["Charges from +2 to −4 were calculated, in a supercell of 72 atoms whose images lie 9.5 Å apart. There, at one mean-value k-point, away from Γ, VASP relaxed 39 defect structures with PBEsol, and then, with r²SCAN, the best at each charge that the defect held. A relaxation stops, often at its first step in the second functional, once it is predicted to gain under 4 meV more in the first or 8 meV in the second, and that gain is counted. One that runs out of steps may have up to 50 meV left. The size correction (after Kumagai and Oba) uses a static permittivity of 16 to 51 by axis. Of two sites it is on the one that is lowest at a charge of +2, by 0.08 eV in PBEsol. Its other charges were started only there, and on another site its levels may differ.", "As the Fermi level rises through the gap, the defect's charge goes from +2 to 0, then −1, then −2, then −3. (+2/0) lies 0.73 eV above the valence-band top and 3.80 eV below the conduction-band bottom. It takes more than one electron at once, but there the charge +1 lies 0.08 eV higher, so near that a negative U isn't shown. (0/−1) lies 1.01 eV above the valence-band top and 3.52 eV below the conduction-band bottom. (−1/−2) lies 2.74 eV above the valence-band top and 1.79 eV below the conduction-band bottom. (−2/−3) lies 3.50 eV above the valence-band top and 1.04 eV below the conduction-band bottom.", "Counting from the valence-band top, the study from r²SCAN's energies, in the same gap, has (+2/+1) at 0.95 eV; (+1/0) at 1.19 eV; (0/−1) at 1.37 eV; (−1/−2) at 3.27 eV; (−2/−3) at 3.69 eV.", "At a charge of +2, with two unpaired electrons and 52% of the atoms' spin on one Mn, it has 6 O at 1.67 to 2.14 Å, where Nb had 6 O at 1.87 to 2.17 Å. At a charge of 0, with two unpaired electrons and 76% of the atoms' spin on one Mn, it has 6 O at 1.72 to 2.04 Å, where Nb had 6 O at 1.87 to 2.17 Å. At a charge of −1, with three unpaired electrons and 95% of the atoms' spin on one Mn, it has 6 O at 1.86 to 1.98 Å, where Nb had 6 O at 1.87 to 2.17 Å. At a charge of −2, with four unpaired electrons and 93% of the atoms' spin on one Mn, it has 6 O at 1.89 to 2.12 Å, where Nb had 6 O at 1.87 to 2.17 Å. At a charge of −3, with five unpaired electrons and 93% of the atoms' spin on one Mn, it has 6 O at 2.01 to 2.29 Å, where Nb had 6 O at 1.87 to 2.17 Å.", "At a charge of +1, HSE06 leaves a force of 4.0 eV/Å, net of any in the perfect cell, on an atom of a localised state that misses being stable by 0.08 eV, so that state might gain up to some tenths of an eV by relaxing."]}, "run_times": {"this_property": ["Our DFT code, r²SCAN single point, 2 runs (36 atoms): 22 s (24 k-points) and 54 s (90 k-points) on 4 vCPUs (Intel Xeon 6975P-C).", "Our DFT code, HSE06 single point (36 atoms, 18 k-points): 1.7 min on 16 vCPUs (AMD EPYC 9R45).", "Our DFT code, r²SCAN single point with band energies (36 atoms, 48 k-points, bands at 4 k-points): 35 s on 4 vCPUs (Intel Xeon 6975P-C).", "Our DFT code, r²SCAN DFPT Γ-point phonons, permittivity and Born charges with their ground state (36 atoms, 24 k-points, further k-points of its own for the field's response): 7 s on one H100 GPU.", "pydefect, finite-size charge corrections, 45 runs: 2 to 3 s each on 4 vCPUs, summing to 1.9 min.", "Its runs, timed or not, include those on the perfect crystal, and the semilocal search for the defect's structures."]}}